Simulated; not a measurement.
{"formula": "Cs4CeO4", "space_group": "C2/m", "property": "relaxed structure and formation energy", "method": {"name": "r²SCAN+rVV10", "program": "dft", "known_error": "On compounds with a large volume per atom in our tests, it missed measured formation enthalpies by 0.06 eV per atom and volumes by 1.7% on average. Its competing phases and elements may have used any of our builds. Put on one zero, their energies agreed within 0.13 meV per atom in nine of ten, but about one magnetic run in fifty ended in another state."}, "notes": ["The hull is built from a list of measured and predicted phases of these elements, in the same method. Most of those were relaxed by a learned potential and then loosely by DFT, which in a few left the potential's cell as it was.", "A label such as Cs1 counts that element's sites, in the structure's order.", "The formation energy is relative to bcc Cs, fcc Ce and O₂ molecules.", "The gap in r²SCAN+rVV10 is typically 20 to 30% too narrow, by our tests."], "structure": {"cell": {"a": 13.613, "b": 3.752, "c": 9.949, "beta": 121.12}, "sites": [["Cs", "4i", 0.2045, 0, 0.8049], ["Cs", "4i", 0.4012, 0, 0.6102], ["Ce", "2a", 0, 0, 0], ["O", "4i", 0.1514, 0, 0.2378], ["O", "4i", 0.4273, 0, 0.0682]], "relaxed_in": "r²SCAN+rVV10", "before_relaxation": {"source": "a calculated one from the Alexandria database", "space_group": "C2/m", "cell": {"a": 14.119, "b": 3.816, "c": 10.597, "beta": 120.24}, "sites": [["Cs", "4i", 0.2166, 0, 0.8165], ["Cs", "4i", 0.41, 0, 0.6381], ["Ce", "2a", 0, 0, 0], ["O", "4i", 0.1442, 0, 0.2216], ["O", "4i", 0.4296, 0, 0.0648]]}}, "values": {"formation_energy_eV_per_atom": -2.14, "energy_above_hull_meV_per_atom": 0, "cohesive_energy_eV_per_atom": 4.23, "band_gap_eV": 2.5, "gap_is_direct": false, "least_direct_gap_eV": 2.54, "density_g_per_cm3": 5.62, "volume_Å3_per_atom": 24.17, "magnetic_order": "none", "dimensions_of_bonding": 3, "is_polar": false, "nearest_neighbours_Å": {"Ce–O": 2.19, "Cs–O": 2.73}, "neighbours": {"Cs1": "5 O (1 at 2.80, 2 at 2.90 and 2 at 3.27 Å)", "Cs2": "4 O (2 at 2.73, 1 at 2.82 and 1 at 3.50 Å) [CsO₄, all to one side, with angles of 71, 87, 101 and 169°]", "Ce": "6 O (2 at 2.19 and 4 at 2.38 Å) [CeO₆ octahedron, angles 76 to 104°]", "O1": "1 Ce at 2.19 Å and 5 Cs (2 at 2.73, 2 at 2.90 and 1 at 3.50 Å)", "O2": "2 Ce at 2.38 Å (104° apart) and 4 Cs (1 at 2.80, 1 at 2.82 and 2 at 3.27 Å)"}, "shortest_distances_of_other_pairs_Å": {"Cs–Cs": 3.75, "Ce–Ce": 3.75, "Cs–Ce": 3.87}, "lowest_mixture_of_other_formulas": [{"formula": "Cs2CeO3", "space_group": "Cmc2_1", "share_of_atoms": 0.667, "formation_energy_eV_per_atom": -2.574, "structure_is_from": "the Materials Project"}, {"formula": "Cs2O", "space_group": "R-3m", "share_of_atoms": 0.333, "formation_energy_eV_per_atom": -1.195, "structure_is_from": "the Materials Project"}], "energy_above_that_mixture_meV_per_atom": -25}, "notes_on_the_results": {"notes": ["DFT reaches this structure both by itself and after a learned potential has taken the relaxation's first steps. No distortion of lower symmetry was looked for, except any that an order of spins or orbitals brings, so the crystal may be unstable against one.", "Through its 6 O, Ce shares edges with 2 Ce. That count leaves out Cs.", "The crystal's strongest bonds, judged by their lengths, formed layers before its relaxation, and now form a three-dimensional network. A bond that joins them, Cs–O, has shortened from 4.11 to 3.50 Å.", "Another structure of this formula, one built by analogy with a form of Na₄FeO₄, in space group P-1, lies 7 meV per atom above the crystal.", "No moments survive from a start with parallel spins.", "The band gap is indirect, from the zone-boundary point k = (0, 0, 0.5) to the zone-boundary point k = (1, 0, −0.5). The least direct gap lies at the zone-boundary point k = (0, 0, 0.5). Here k is in the reciprocal axes of the conventional cell."]}, "run_times": {"relaxation_and_ground_state": ["The learned potential PET-MAD, first guess at the structure, which DFT may not use (9 atoms): 11 s on 4 vCPUs (Intel Xeon).", "r²SCAN+rVV10 single point, 2 runs (9 atoms, 48 k-points, spin-polarised): 20 to 21 s each on 4 vCPUs (Intel Xeon).", "r²SCAN+rVV10 single point (9 atoms, 200 k-points): 10 s on 16 vCPUs (Intel Xeon).", "r²SCAN+rVV10 relaxation (9 atoms, 48 k-points, 6 steps): 5 s on 16 vCPUs (AMD EPYC).", "r²SCAN+rVV10 relaxation, 2 runs (9 atoms): 15 s (36 k-points, 2 steps) and 20 s (30 k-points, 7 steps) on 4 vCPUs (Intel Xeon).", "r²SCAN+rVV10 single point with band energies (9 atoms, 48 k-points, bands at 89 k-points): 5 s on 16 vCPUs (AMD EPYC).", "r²SCAN+rVV10 single point with band energies, 2 runs (9 atoms, 48 k-points): 14 s (bands at 22 k-points) and 19 s (bands at 48 k-points) on 4 vCPUs (Intel Xeon).", "Together these used 13 vCPU-minutes."]}}